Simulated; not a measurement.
{"formula": "Ba2NiRuO6", "space_group": "R-3m", "property": "shifts of the vibrations at Γ with pressure", "method": {"name": "harmonic modes at Γ, from force constants by displacements in r²SCAN+U, in cells with 2% less and more volume, with the shape and atoms relaxed, in the same magnetic order", "program": "The DFT code, with our own scripts for the modes and their slopes", "known_error": "In our only test on a metal, Sb, the slope was nearly twice the measured one, while in 14 insulators without moments, half of 62 measured slopes, all under 10 cm⁻¹ per GPa, were met within 0.4."}, "notes": ["A Grüneisen parameter is −d ln ν/d ln V, and a slope is that times the frequency over the bulk modulus, both at zero pressure and 0 K.", "In our tests, two codes' Grüneisen parameters differed by up to 0.15 for lines above 170 cm⁻¹, and mostly by up to 0.4 for those from 90 to 150, and none under 90 was compared. For a line near 90 cm⁻¹ that pressure softens fast, they were −5.9 and −4.4.", "In our tests on 20 non-magnetic metals in r²SCAN, 1.5 times the k-points along each axis changed the highest line's Grüneisen parameter by 3% or less in 18, and by 10 and 14% in the other two.", "The k-points can move a metal's low modes far: in our tests a denser mesh raised one by half in one metal, and made a large imaginary one real in another.", "The remaining notes are on the crystal's structure and ground state.", "r²SCAN+U can choose the wrong magnetic order, or give one to a crystal that really has none."], "caution": "Some of these results are doubtful; see the notes after them.", "structure": {"cell": {"a": 5.735, "c": 28.278}, "sites": [["Ba", "6c", 0, 0, 0.1266], ["Ba", "6c", 0, 0, 0.2871], ["Ni", "6c", 0, 0, 0.4083], ["Ru", "3a", 0, 0, 0], ["Ru", "3b", 0, 0, 0.5], ["O", "18h", 0.1542, 0.8458, 0.4588], ["O", "18h", 0.1589, 0.8411, 0.0389]], "relaxed_in": "r²SCAN+U (U = 2.4 eV on Ni)", "starting_structure": "a calculated one from the Alexandria database"}, "values": {"highest_mode_slope_cm-1_per_GPa": 4.9, "highest_mode_gruneisen_parameter": 0.85, "least_gruneisen_parameter_of_modes_from_50_cm-1": 0.32, "modes": [{"frequency_cm-1": 67, "symmetry": "Eg", "allowed_in": "Raman", "gruneisen_parameter": 3.1, "slope_cm-1_per_GPa": 1.7, "kinetic_energy_and_motion": "Ba 47%, O 44%"}, {"frequency_cm-1": 79, "symmetry": "Eu", "allowed_in": "infrared", "gruneisen_parameter": 2.0, "slope_cm-1_per_GPa": 1.3, "kinetic_energy_and_motion": "Ba 65%, Ru 20%"}, {"frequency_cm-1": 82, "symmetry": "A2u", "allowed_in": "infrared", "gruneisen_parameter": 3.2, "slope_cm-1_per_GPa": 2.2, "kinetic_energy_and_motion": "Ba 94%"}, {"frequency_cm-1": 86, "symmetry": "A1g", "allowed_in": "Raman", "gruneisen_parameter": 3.2, "slope_cm-1_per_GPa": 2.3, "kinetic_energy_and_motion": "Ba 99%"}, {"frequency_cm-1": 96, "symmetry": "A1g", "allowed_in": "Raman", "gruneisen_parameter": 2.5, "slope_cm-1_per_GPa": 2.1, "kinetic_energy_and_motion": "Ba 100%"}, {"frequency_cm-1": 101, "symmetry": "A2u", "allowed_in": "infrared", "gruneisen_parameter": 3.8, "slope_cm-1_per_GPa": 3.2, "kinetic_energy_and_motion": "Ba 52%, O 20%, Ru 18%"}, {"frequency_cm-1": 106, "symmetry": "A2g", "allowed_in": "neither Raman nor infrared", "gruneisen_parameter": 3.6, "slope_cm-1_per_GPa": 3.2, "kinetic_energy_and_motion": "O 100%"}, {"frequency_cm-1": 108, "symmetry": "Eg", "allowed_in": "Raman", "gruneisen_parameter": 2.9, "slope_cm-1_per_GPa": 2.6, "kinetic_energy_and_motion": "Ba 69%, O 31%"}, {"frequency_cm-1": 116, "symmetry": "Eg", "allowed_in": "Raman", "gruneisen_parameter": 2.5, "slope_cm-1_per_GPa": 2.4, "kinetic_energy_and_motion": "Ba 80%, O 19%"}, {"frequency_cm-1": 126, "symmetry": "Eu", "allowed_in": "infrared", "gruneisen_parameter": 3.0, "slope_cm-1_per_GPa": 3.2, "kinetic_energy_and_motion": "Ba 51%, O 21%"}, {"frequency_cm-1": 142, "symmetry": "Eu", "allowed_in": "infrared", "gruneisen_parameter": 2.6, "slope_cm-1_per_GPa": 3.0, "kinetic_energy_and_motion": "Ru 36%, Ba 32%, O 32%"}, {"frequency_cm-1": 181, "symmetry": "Eg", "allowed_in": "Raman", "gruneisen_parameter": 1.77, "slope_cm-1_per_GPa": 2.7, "kinetic_energy_and_motion": "O 52%, Ni 45%"}, {"frequency_cm-1": 184, "symmetry": "A2g", "allowed_in": "neither Raman nor infrared", "gruneisen_parameter": 2.34, "slope_cm-1_per_GPa": 3.6, "kinetic_energy_and_motion": "O 100%"}, {"frequency_cm-1": 190, "symmetry": "A1u", "allowed_in": "neither Raman nor infrared", "gruneisen_parameter": 1.86, "slope_cm-1_per_GPa": 3.0, "kinetic_energy_and_motion": "O 100%"}, {"frequency_cm-1": 192, "symmetry": "A2u", "allowed_in": "infrared", "gruneisen_parameter": 1.55, "slope_cm-1_per_GPa": 2.5, "kinetic_energy_and_motion": "Ru 61%, O 31%"}, {"frequency_cm-1": 205, "symmetry": "Eu", "allowed_in": "infrared", "gruneisen_parameter": 0.32, "slope_cm-1_per_GPa": 0.6, "kinetic_energy_and_motion": "O 90%"}, {"frequency_cm-1": 223, "symmetry": "Eu", "allowed_in": "infrared", "gruneisen_parameter": 1.8, "slope_cm-1_per_GPa": 3.4, "kinetic_energy_and_motion": "Ni 55%, O 28%, Ru 17%"}, {"frequency_cm-1": 237, "symmetry": "A1u", "allowed_in": "neither Raman nor infrared", "gruneisen_parameter": 0.62, "slope_cm-1_per_GPa": 1.2, "kinetic_energy_and_motion": "O 100%"}, {"frequency_cm-1": 244, "symmetry": "A1g", "allowed_in": "Raman", "gruneisen_parameter": 1.5, "slope_cm-1_per_GPa": 3.1, "kinetic_energy_and_motion": "Ni 97%"}, {"frequency_cm-1": 248, "symmetry": "Eg", "allowed_in": "Raman", "gruneisen_parameter": 2.32, "slope_cm-1_per_GPa": 4.8, "kinetic_energy_and_motion": "O 58%, Ni 42%; stretches Ni–O"}, {"frequency_cm-1": 250, "symmetry": "A2u", "allowed_in": "infrared", "gruneisen_parameter": 0.97, "slope_cm-1_per_GPa": 2.0, "kinetic_energy_and_motion": "Ni 44%, O 43%"}, {"frequency_cm-1": 315, "symmetry": "Eu", "allowed_in": "infrared", "gruneisen_parameter": 0.48, "slope_cm-1_per_GPa": 1.3, "kinetic_energy_and_motion": "O 77%, Ru 21%"}, {"frequency_cm-1": 323, "symmetry": "Eu", "allowed_in": "infrared", "gruneisen_parameter": 0.66, "slope_cm-1_per_GPa": 1.8, "kinetic_energy_and_motion": "O 71%, Ru 29%"}, {"frequency_cm-1": 328, "symmetry": "A2u", "allowed_in": "infrared", "gruneisen_parameter": 0.33, "slope_cm-1_per_GPa": 0.9, "kinetic_energy_and_motion": "Ru 50%, O 25%, Ni 25%"}, {"frequency_cm-1": 351, "symmetry": "Eg", "allowed_in": "Raman", "gruneisen_parameter": 0.51, "slope_cm-1_per_GPa": 1.5, "kinetic_energy_and_motion": "O 100%"}, {"frequency_cm-1": 357, "symmetry": "A1g", "allowed_in": "Raman", "gruneisen_parameter": 0.61, "slope_cm-1_per_GPa": 1.8, "kinetic_energy_and_motion": "O 99%"}, {"frequency_cm-1": 377, "symmetry": "Eu", "allowed_in": "infrared", "gruneisen_parameter": 0.72, "slope_cm-1_per_GPa": 2.3, "kinetic_energy_and_motion": "O 76%, Ru 18%"}, {"frequency_cm-1": 378, "symmetry": "Eg", "allowed_in": "Raman", "gruneisen_parameter": 0.8, "slope_cm-1_per_GPa": 2.5, "kinetic_energy_and_motion": "O 99%"}, {"frequency_cm-1": 397, "symmetry": "A2u", "allowed_in": "infrared", "gruneisen_parameter": 0.71, "slope_cm-1_per_GPa": 2.4, "kinetic_energy_and_motion": "O 87%; stretches Ni–O"}, {"frequency_cm-1": 412, "symmetry": "A1g", "allowed_in": "Raman", "gruneisen_parameter": 0.89, "slope_cm-1_per_GPa": 3.0, "kinetic_energy_and_motion": "O 98%; stretches Ni–O"}, {"frequency_cm-1": 485, "symmetry": "Eg", "allowed_in": "Raman", "gruneisen_parameter": 2.32, "slope_cm-1_per_GPa": 9.4, "kinetic_energy_and_motion": "O 97%; stretches Ni–O and Ru–O"}, {"frequency_cm-1": 531, "symmetry": "Eg", "allowed_in": "Raman", "gruneisen_parameter": 1.03, "slope_cm-1_per_GPa": 4.6, "kinetic_energy_and_motion": "O 99%; stretches Ru–O"}, {"frequency_cm-1": 549, "symmetry": "Eu", "allowed_in": "infrared", "gruneisen_parameter": 1.3, "slope_cm-1_per_GPa": 6.0, "kinetic_energy_and_motion": "O 86%; stretches Ru–O"}, {"frequency_cm-1": 565, "symmetry": "Eu", "allowed_in": "infrared", "gruneisen_parameter": 1.4, "slope_cm-1_per_GPa": 6.6, "kinetic_energy_and_motion": "O 89%; stretches Ru–O"}, {"frequency_cm-1": 601, "symmetry": "A1g", "allowed_in": "Raman", "gruneisen_parameter": 0.92, "slope_cm-1_per_GPa": 4.6, "kinetic_energy_and_motion": "O 100%; stretches Ru–O and Ni–O"}, {"frequency_cm-1": 607, "symmetry": "A2u", "allowed_in": "infrared", "gruneisen_parameter": 1.13, "slope_cm-1_per_GPa": 5.8, "kinetic_energy_and_motion": "O 91%; stretches Ru–O"}, {"frequency_cm-1": 672, "symmetry": "A2u", "allowed_in": "infrared", "gruneisen_parameter": 0.79, "slope_cm-1_per_GPa": 4.4, "kinetic_energy_and_motion": "O 84%, Ru 15%; stretches Ru–O"}, {"frequency_cm-1": 690, "symmetry": "A1g", "allowed_in": "Raman", "gruneisen_parameter": 0.85, "slope_cm-1_per_GPa": 4.9, "kinetic_energy_and_motion": "O 100%; stretches Ru–O"}], "bulk_modulus_GPa": 119, "percent_change_of_axes_for_1_percent_of_volume": {"a": 0.35, "c": 0.3}}, "ground_state": {"method": "r²SCAN+U", "program": "dft", "energy_above_hull_meV_per_atom": 31, "magnetic_order": "ferromagnetic"}, "notes_on_the_results": {"notes": ["In frozen waves, with the same functional and other k-points, the mode nearest to the one at 205 cm⁻¹ lies at 217, so that frequency is doubtful.", "In frozen waves, with the same functional and other k-points, the mode nearest to the one at 485 cm⁻¹ lies at 509, so that frequency is doubtful.", "If it's really a metal, free electrons largely hide the infrared lines.", "A separate calculation of its harmonic spectrum, by frozen waves, found no imaginary mode at its own wavevectors.", "The remaining notes are on the crystal's structure and ground state.", "Another structure of this formula, one from Alexandria in space group Fm-3m, lies 9 meV per atom below the crystal.", "The Ru ions lie on a symmetry axis and, by a rough count from the net moment, may have their d level partly filled. Uniform strains that split it led to no clearly lower state, but no run started from a Jahn–Teller distortion that alternates from ion to ion. So r²SCAN+U could have missed a gap that needs such a distortion, or an order of the orbitals or charges.", "The crystal comes out as a metal with its U, which suits insulators: a U favours moments, and an order of charges or orbitals that would open a gap can be missed.", "The ground state leaves out spin–orbit coupling, which is strong on Ru, and can change or remove the moments, and with them the order and any gap."]}, "run_times": {"this_property": ["r²SCAN+U relaxation in a fixed cell, 5 runs (20 atoms, 392 k-points, spin-polarised): from 33 s (2 steps) to 76 s (6 steps) on 16 vCPUs (AMD EPYC), summing to 4.3 min.", "r²SCAN+U finite-difference Γ-point phonons with their ground state, 3 runs (20 atoms, 392 k-points, spin-polarised): 22 to 30 min each on 16 vCPUs (AMD EPYC), summing to 76 min.", "Together these used 22 vCPU-hours."]}}